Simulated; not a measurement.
{"formula": "Rb2Mn3S4", "space_group": "Ibam", "property": "refractive index and optical absorption", "method": {"name": "r²SCAN+rVV10 by independent particles, moved to HSE06's gap, without excitons, local fields, phonons or spin–orbit coupling", "program": "dft", "known_error": "We have no test on magnets, and in our tests on 54 other crystals with direct gaps over 1.2 eV, it missed the refractive index measured below the gap by 3% on average."}, "notes": ["In a magnet one shift for all transitions is crude, and those within an ion's own shell, which colour many such crystals, are missing.", "The onsets share the error of HSE06's gap. In our tests on 44 magnetic insulators of 3d metals, HSE06 missed the measured gap, mostly an edge of absorption, by 0.7 eV on average, and was usually too wide.", "The remaining notes are on the crystal's structure and ground state.", "Without a U, the gap in r²SCAN+rVV10 of a compound with moments on an open d shell can be several times too narrow.", "r²SCAN+rVV10 can choose the wrong magnetic order, or give one to a crystal that really has none."], "caution": "The crystal's structure or ground state is in some doubt; see the notes after the results.", "values": {"refractive_index_at_long_wavelengths": 2.11, "electronic_permittivity": 4.44, "refractive_index_at_589_nm": 2.19, "refractive_index_at_589_nm_by_polarisation": {"along a": 2.24, "along b": 2.23, "along c": 2.12}, "birefringence_at_long_wavelengths": 0.097, "birefringence_at_589_nm": 0.12, "abbe_number": 17, "onset_of_direct_absorption_at_1_per_μm_eV": 3.6, "onset_above_band_gap_eV": 0.17, "onset_of_direct_absorption_at_10_per_μm_eV": 4.05, "direct_absorption_at_589_nm_per_μm": 0, "efficiency_of_an_ideal_solar_cell_0.5_μm_thick_by_direct_absorption_percent": 0.9}, "structure": {"cell": {"a": 5.724, "b": 11.17, "c": 13.526}, "sites": [["Rb", "8j", 0.2331, 0.3797, 0], ["Mn", "4a", 0, 0, 0.25], ["Mn", "8g", 0, 0.2626, 0.25], ["S", "16k", 0.2268, 0.1325, 0.1485]], "relaxed_in": "r²SCAN+rVV10", "starting_structure": "a calculated one from the Materials Project"}, "ground_state": {"method": "r²SCAN+rVV10", "program": "dft", "energy_above_hull_meV_per_atom": 0, "magnetic_order": "antiferromagnetic"}, "notes_on_the_results": {"notes": ["Every transition is moved up by 1.26 eV, which makes the least direct gap 3.56 eV, as in HSE06. The band gap in HSE06 is 3.43 eV, and without phonons nothing is absorbed between the two.", "The transition across r²SCAN+rVV10's least direct gap, at Γ, is weak: its Kane energy 2|p|²/m is 0.15 eV, as a mean over polarisations (0.44 along a, 0.00 along b and 0.00 along c). That is summed over the 2 transitions within about 0.03 eV of the lowest. The first transition at that point whose mean Kane energy is 1 eV or more lies 0.78 eV higher.", "Some polarisation reaches 1 per μm at 3.56 eV, and at 3.66 eV all of them do, a spread of 0.10 eV. By axis, it is first reached at 3.56 eV along a, 3.65 eV along b and 3.66 eV along c.", "Up to 11 eV, the mean ε₂, smoothed, has peaks of 4.6 at 5.4 eV and 5.2 at 9.5 eV.", "The remaining notes are on the crystal's structure and ground state.", "Only estimates put some other structures of this formula higher, so one may still be lower. They rest partly on a stored DFT result in the DFT code's r²SCAN, shifted by a fit to the scale of the DFT code's r²SCAN+rVV10, and partly on a structure that a learned potential relaxed, and DFT didn't."]}, "run_times": {"this_property": ["HSE06 single point with band energies (18 atoms, 24 k-points, bands at 4 k-points, spin-polarised): 1.9 min on 16 vCPUs (AMD EPYC).", "r²SCAN+rVV10 single point with independent-particle optics, 2 runs (18 atoms, 135 k-points, spin-polarised): 72 s (1 k-point for the optics, 61 empty bands) and 21 min (110 empty bands) on 16 vCPUs (AMD EPYC).", "Together these used 6.4 vCPU-hours."]}}